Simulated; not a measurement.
{"subject": "Diffusion of the O interstitial, at charge 0, along the (011) twin boundary of HfO2 (monoclinic)", "series": ["Interstitials diffusing along the (011) twin boundary of HfO2 (monoclinic), in which the moving element or its charge changes", "Diffusion of the O interstitial, at charge 0, along grain boundaries of HfO2 (monoclinic), in which the boundary changes"], "method": "Plane-wave PAW r²SCAN, at a cutoff of 540 eV, with no spin–orbit coupling, zero-point energy, tunnelling or entropy. The periodic cell has 324 sites and one defect, 9.5 Å from its images. Its size is fixed, as are the atoms at its second boundary, 17.1 Å away on one side and 15.7 Å on the other side. The perfect crystal's cell has 240 sites, and meshes that are about as dense. A learned potential proposed the defect's forms and the hops between them, some of several atoms at once, within about 4.5 Å of the boundary. An optimiser of ours then relaxed on r²SCAN's forces the forms that might be lowest, and the forms and saddles of the lowest routes, aiming at 0.03 eV/Å, on 2 k-points and with a Gaussian smearing of 0.01 eV. Those runs had no spin. Hops in which atoms pass from site to site in a ring round the cell were left out. Each relaxed hop was traced from end to end, in steps that move no atom by more than about 0.7 Å, so a short one may have no points but its ends and its top. No frequencies were calculated. Each energy is a single point on 2 k-points, with a search for lower electronic states, extrapolated from a smearing of 0.01 eV. In the hybrids that search is the program's lighter one. The other methods are such single points on r²SCAN's deciding structures, on 2 k-points, scaled to their own volume of HfO2: HSE06 (510 eV, lengths × 1), DD-PBE0 (510 eV, lengths × 1.001) and PBEsol (510 eV, lengths × 0.9974). Lengths, charges and moments are r²SCAN's. DD-PBE0 is a dielectric-dependent hybrid, whose share of exact exchange, 0.22, is one over r²SCAN's electronic permittivity of the host. Levels are means over the k-points, counted from the perfect crystal's valence edge. One with little share near the defect is the host's. A route is a chain of hops that carries the defect on without end, at least partly along the named direction, and its migration barrier is its highest point over that defect's lowest form. Of the host's atoms only O was sent from site to site, so forms and routes with antisites weren't sought, though any that turned up count. They could raise or lower the barrier. The clean boundary has the crystal's composition, and a strongly bound defect may mean that a real one doesn't. Each migration barrier counts from the lowest state in its own cell, so where the boundary binds the mover it can have a higher one than the crystal and still carry more.", "known_errors": "In random cases with a gap, a second search, twice as hard and on another potential, changed the easiest direction's value by 0.14 eV on average (10% of the mean value), and by over 0.1 eV in 2 of 12, and the other direction's by 0.05 eV on average (3% of the mean value), and by over 0.1 eV in 1 of 10. In tests, mostly of metals' grain boundaries, a new search in a cell of about twice the area changed the easiest direction's value by 0.15 eV on average (8% of the mean value), and by over 0.1 eV in 7 of 12, and the other direction's by 0.13 eV on average (6% of the mean value), and by over 0.1 eV in 3 of 11. One ordered boundary or interface at 0 K isn't a real one, which is more disordered and has many routes.", "lab_check": "This sort missed its lab check, of migration barriers in oxides. The mean error of r²SCAN was 2.69 eV for 6 measured activation energies, none in HfO₂ (75% of their size, with all of ours too low). Differences between movers in one oxide were off by 2.33 eV, or 166% of their measured size. A measured one can include the cost of forming the defect, which a migration barrier doesn't.", "clean_boundary": {"method": "r²SCAN", "crystal": "monoclinic", "disorientation_deg": 89.54, "energy_J_m2": 0.725, "excess_volume_A": -0.14, "roomiest_hole_radius_A": 2.13, "roomiest_hole_radius_in_the_bulk_A": 2.03, "repeat_in_coincidence_cells": 1, "found_by": "A search of 1,266 trials on interatomic potentials, ranked by the learned PET-MAD, varied the grains' slide, the boundary's number of atoms and its repeat, at the crystal's composition. r²SCAN relaxed the lowest candidates, and this is the lowest of those that ended soundly, or the simplest that ties with it. Another form lies within 3% of its energy.", "electron's_potential_in_the_upper_grain_over_the_lower_eV": -0.46, "parted_faces": "That work of separation is to the faces that its cut leaves. "}, "gap_of_the_perfect_crystal_eV": {"r²SCAN": 4.59, "HSE06": 5.68, "DD-PBE0": 6.15, "PBEsol": 4.0}, "in_the_perfect_crystal": [{"defect": "the O interstitial", "searched": {"PET-MAD": {"starts": 114, "forms": 6, "paths": 346}, "r²SCAN": {"forms": 5, "paths": 2, "further_tops_looked_at": 11}}, "forms": [{"form": "A", "O_atom_farthest_off_a_site": {"neighbours_A": {"O": [1.48]}, "next_atom_beyond_those_A": 2.18, "Voronoi_volume_A3": 10.8, "from_the_nearest_O_site_A": 0.8, "Bader_charge_e": -0.72}, "host_atoms_well_off_their_sites": 1, "levels": {"r²SCAN": {"highest_filled": {"eV": 0.13, "share_near_the_defect": 0.55}, "lowest_empty": {"eV": 4.66, "share_near_the_defect": 0.69}}, "HSE06": {"highest_filled": {"eV": 0.09, "share_near_the_defect": 0.39}, "lowest_empty": {"eV": 5.87, "share_near_the_defect": 0.05}}}, "over_the_lowest_form_eV": {"r²SCAN": 0.0}}, {"form": "B", "O_atom_farthest_off_a_site": {"neighbours_A": {"O": [1.44]}, "next_atom_beyond_those_A": 2.08, "Voronoi_volume_A3": 10.1, "from_the_nearest_O_site_A": 1.05, "Bader_charge_e": -0.65}, "host_atoms_well_off_their_sites": 1, "levels": {"r²SCAN": {"highest_filled": {"eV": -0.04, "share_near_the_defect": 0.06}, "lowest_empty": {"eV": 4.68, "share_near_the_defect": 0.04}}}, "over_the_lowest_form_eV": {"r²SCAN": 0.78}}, {"form": "C", "O_atom_farthest_off_a_site": {"neighbours_A": {"O": [1.42]}, "next_atom_beyond_those_A": 2.13, "Voronoi_volume_A3": 10.0, "from_the_nearest_O_site_A": 0.82, "Bader_charge_e": -0.71}, "host_atoms_well_off_their_sites": 1, "levels": {"r²SCAN": {"highest_filled": {"eV": -0.07, "share_near_the_defect": 0.1}, "lowest_empty": {"eV": 4.66, "share_near_the_defect": 0.07}}}, "over_the_lowest_form_eV": {"r²SCAN": 0.94}}, {"form": "D", "O_atom_farthest_off_a_site": {"neighbours_A": {"O": [1.47]}, "next_atom_beyond_those_A": 2.08, "Voronoi_volume_A3": 10.0, "from_the_nearest_O_site_A": 0.83, "Bader_charge_e": -0.76}, "host_atoms_well_off_their_sites": 1, "levels": {"r²SCAN": {"highest_filled": {"eV": -0.0, "share_near_the_defect": 0.23}, "lowest_empty": {"eV": 4.51, "share_near_the_defect": 0.79}}}, "over_the_lowest_form_eV": {"r²SCAN": 0.96}}], "main_hops": [{"hop": 1, "between_forms": ["A", "A"], "atoms_that_move_A": [["O", 1.93]], "O_at_the_top": {"neighbours_A": {"O": [1.78, 1.9], "Hf": [2.04]}, "next_atom_beyond_those_A": 2.38, "Voronoi_volume_A3": 10.7, "Bader_charge_e": -0.7}, "levels": {"r²SCAN": {"highest_filled": {"eV": 0.09, "share_near_the_defect": 0.51}, "lowest_empty": {"eV": 2.7, "share_near_the_defect": 0.94}}, "HSE06": {"highest_filled": {"eV": 0.2, "share_near_the_defect": 0.63}, "lowest_empty": {"eV": 3.94, "share_near_the_defect": 0.94}}}, "top_over_its_two_ends_eV": {"r²SCAN": [0.9, 0.9]}, "top_over_the_lowest_form_eV": {"r²SCAN": 0.9}}], "lowest_route_in_any_direction": {"hops_in_a_repeat": 2, "repeat_A": 5.29, "highest_hop": 1, "migration_barrier_eV": {"r²SCAN": 0.9, "HSE06": 1.25, "DD-PBE0": 1.2, "PBEsol": 0.76}}}], "at_the_boundary": [{"defect": "the O interstitial", "searched": {"PET-MAD": {"starts": 284, "forms": 83, "paths": 1152}, "r²SCAN": {"forms": 8, "paths": 4, "further_tops_looked_at": 10}}, "forms": [{"form": "A", "O_atom_farthest_off_a_site": {"height_A": 0.33, "neighbours_A": {"O": [1.49]}, "next_atom_beyond_those_A": 2.14, "Voronoi_volume_A3": 10.0, "from_the_nearest_O_site_A": 1.24, "Bader_charge_e": -0.75}, "host_atoms_well_off_their_sites": 1, "levels": {"r²SCAN": {"highest_filled": {"eV": 0.22, "share_near_the_defect": 0.0}, "lowest_empty": {"eV": 4.61, "share_near_the_defect": 0.03}}, "HSE06": {"highest_filled": {"eV": 0.22, "share_near_the_defect": 0.0}, "lowest_empty": {"eV": 5.72, "share_near_the_defect": 0.02}}}, "over_the_lowest_form_eV": {"r²SCAN": 0.0}}, {"form": "B", "O_atom_farthest_off_a_site": {"height_A": 0.99, "neighbours_A": {"O": [1.47]}, "next_atom_beyond_those_A": 2.2, "Voronoi_volume_A3": 10.3, "from_the_nearest_O_site_A": 0.91, "Bader_charge_e": -0.71}, "host_atoms_well_off_their_sites": 1, "levels": {"r²SCAN": {"highest_filled": {"eV": 0.27, "share_near_the_defect": 0.05}, "lowest_empty": {"eV": 4.59, "share_near_the_defect": 0.04}}}, "over_the_lowest_form_eV": {"r²SCAN": 0.43}}, {"form": "C", "O_atom_farthest_off_a_site": {"height_A": 1.11, "neighbours_A": {"O": [1.47]}, "next_atom_beyond_those_A": 2.18, "Voronoi_volume_A3": 10.4, "from_the_nearest_O_site_A": 1.01, "Bader_charge_e": -0.73}, "host_atoms_well_off_their_sites": 3, "levels": {"r²SCAN": {"highest_filled": {"eV": 0.2, "share_near_the_defect": 0.01}, "lowest_empty": {"eV": 4.62, "share_near_the_defect": 0.11}}}, "over_the_lowest_form_eV": {"r²SCAN": 0.49}}, {"form": "D", "O_atom_farthest_off_a_site": {"height_A": 0.33, "neighbours_A": {"O": [1.46]}, "next_atom_beyond_those_A": 2.09, "Voronoi_volume_A3": 10.7, "from_the_nearest_O_site_A": 0.8, "Bader_charge_e": -0.71}, "host_atoms_well_off_their_sites": 1, "levels": {"r²SCAN": {"highest_filled": {"eV": 0.28, "share_near_the_defect": 0.26}, "lowest_empty": {"eV": 4.58, "share_near_the_defect": 0.02}}}, "over_the_lowest_form_eV": {"r²SCAN": 0.73}}, {"form": "E", "O_atom_farthest_off_a_site": {"height_A": 0.54, "neighbours_A": {"O": [1.44]}, "next_atom_beyond_those_A": 2.31, "Voronoi_volume_A3": 10.3, "from_the_nearest_O_site_A": 0.9, "Bader_charge_e": -0.69}, "host_atoms_well_off_their_sites": 1, "levels": {"r²SCAN": {"highest_filled": {"eV": 0.26, "share_near_the_defect": 0.02}, "lowest_empty": {"eV": 4.62, "share_near_the_defect": 0.01}}}, "over_the_lowest_form_eV": {"r²SCAN": 0.77}}, {"form": "F", "O_atom_farthest_off_a_site": {"height_A": 3.62, "neighbours_A": {"O": [1.48]}, "next_atom_beyond_those_A": 2.19, "Voronoi_volume_A3": 10.9, "from_the_nearest_O_site_A": 1.14, "Bader_charge_e": -0.68}, "host_atoms_well_off_their_sites": 1, "levels": {"r²SCAN": {"highest_filled": {"eV": 0.37, "share_near_the_defect": 0.05}, "lowest_empty": {"eV": 4.27, "share_near_the_defect": 0.75}}}, "over_the_lowest_form_eV": {"r²SCAN": 0.84}}, {"form": "G", "O_atom_farthest_off_a_site": {"height_A": 0.42, "neighbours_A": {"Hf": [2.05, 2.26, 2.29], "O": [2.33, 2.51, 2.53, 2.59, 2.61, 2.72]}, "next_atom_beyond_those_A": 3.05, "Voronoi_volume_A3": 11.9, "from_the_nearest_O_site_A": 0.84, "Bader_charge_e": -1.31}, "host_atoms_well_off_their_sites": 2, "levels": {"r²SCAN": {"highest_filled": {"eV": 0.24, "share_near_the_defect": 0.01}, "lowest_empty": {"eV": 4.59, "share_near_the_defect": 0.02}}}, "over_the_lowest_form_eV": {"r²SCAN": 1.01}}, {"form": "H", "O_atom_farthest_off_a_site": {"height_A": 4.74, "neighbours_A": {"O": [1.49]}, "next_atom_beyond_those_A": 2.13, "Voronoi_volume_A3": 10.9, "from_the_nearest_O_site_A": 1.09, "Bader_charge_e": -0.69}, "host_atoms_well_off_their_sites": 1, "levels": {"r²SCAN": {"highest_filled": {"eV": 0.31, "share_near_the_defect": 0.0}, "lowest_empty": {"eV": 4.24, "share_near_the_defect": 0.78}}}, "over_the_lowest_form_eV": {"r²SCAN": 1.19}}], "main_hops": [], "lowest_route_along_[100]": "None was finished.", "lowest_route_along_the_normal_to_[100]": "None was finished."}], "no_result": "These searches give no migration barrier along the boundary.", "run_times": ["search for forms and paths on the learned potential PET-MAD (325 atoms): 24,739 s on 16 vCPUs (Intel Xeon).", "r²SCAN relaxations of forms, paths and saddles in the DFT code, 25 runs (325 atoms): 645 to 13,723 s each on 32 vCPUs (AMD EPYC, AMD EPYC 9755, Intel Xeon, Intel Xeon 6975P-C).", "search for forms and paths on the learned potential PET-MAD, 19 runs (241 to 325 atoms): 4 to 12,998 s each on 8 vCPUs (AMD EPYC, AMD EPYC 9755, Intel Xeon).", "r²SCAN single point, with a search for lower electronic states, in the DFT code, 14 runs (240 to 325 atoms): 25 to 58 s each on one H100.", "HSE06 stresses of the perfect crystal, for its lattice, in the DFT code (12 atoms): 42 s on 16 vCPUs (AMD EPYC).", "HSE06 single point, with a search for lower electronic states, in the DFT code, 3 runs (241 to 325 atoms): 81 to 151 s each on one H100.", "r²SCAN electronic permittivity of the perfect crystal (12 atoms): 29 s on 16 vCPUs (AMD EPYC).", "DD-PBE0 stresses of the perfect crystal, for its lattice, in the DFT code (12 atoms): 34 s on 16 vCPUs (AMD EPYC).", "DD-PBE0 single point, with a search for lower electronic states, in the DFT code, 3 runs (241 to 325 atoms): 100 to 178 s each on one H100.", "PBEsol stresses of the perfect crystal, for its lattice, in the DFT code (12 atoms): 10 s on 16 vCPUs (AMD EPYC).", "PBEsol single point, with a search for lower electronic states, in the DFT code, 3 runs (241 to 325 atoms): 16 to 25 s each on one H100.", "r²SCAN single point, with a search for lower electronic states, in the DFT code (324 atoms): 44 s on one H200.", "HSE06 single point, with a search for lower electronic states, in the DFT code, 2 runs (240 to 324 atoms): 86 to 144 s each on one H200.", "DD-PBE0 single point, with a search for lower electronic states, in the DFT code, 2 runs (240 to 324 atoms): 99 to 169 s each on one H200.", "PBEsol single point, with a search for lower electronic states, in the DFT code, 2 runs (240 to 324 atoms): 21 to 27 s each on one H200.", "r²SCAN band edges of the perfect crystal (12 atoms): 5 s on 16 vCPUs (AMD EPYC).", "HSE06 band edges of the perfect crystal (12 atoms): 14 s on 16 vCPUs (AMD EPYC).", "DD-PBE0 band edges of the perfect crystal (12 atoms): 16 s on 16 vCPUs (AMD EPYC).", "PBEsol band edges of the perfect crystal (12 atoms): 4 s on 16 vCPUs (AMD EPYC).", "r²SCAN relaxations of forms, paths and saddles in the DFT code, 19 runs (241 atoms): 250 to 14,543 s each on 16 vCPUs (AMD EPYC, AMD EPYC 9755, Intel Xeon, Intel Xeon 6975P-C, Intel Xeon Platinum 8488C)."]}